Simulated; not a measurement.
{"formula": "UOICl", "space_group": "R3m", "property": "refractive index and optical absorption", "method": {"name": "r²SCAN+rVV10 by independent particles, moved to HSE06's gap, without excitons, local fields, phonons or spin–orbit coupling", "program": "dft", "known_error": "In our test on PbTe, whose gap spin–orbit coupling nearly closes, this method falsely made it a solar cell of 28% efficiency."}, "notes": ["Spin–orbit coupling, which is left out, splits a partly filled f shell, and may change the gap and this spectrum markedly.", "The onsets share the error of HSE06's gap. We have no test on such magnets, and in our tests on four magnetic dioxides of actinides HSE06 missed the measured gap by 0.3 eV on average.", "The remaining notes are on the crystal's structure and ground state.", "A partly filled 5f shell has several states in r²SCAN, and a calculation can end in one that is up to 0.1 eV per atom above the lowest, with another gap and another ranking of the magnetic orders.", "The ground state's moments on uranium are the spins alone, without the orbital moments that spin–orbit coupling brings. The real moments on uranium, and their order, may be quite different, or they may vanish.", "r²SCAN puts the filled 5f levels of uranium too high and the empty ones too low, so the real gap may be much wider than r²SCAN's, as it was by 1.5 to 2 eV in our tests of three dioxides.", "The ground state's two gaps alone don't show whether spin–orbit coupling has inverted the bands.", "With spin–orbit coupling a gap in r²SCAN+rVV10 is usually too narrow, unless the bands are inverted, so it needn't be nearer the real one than the gap without.", "r²SCAN+rVV10 can choose the wrong magnetic order, or give one to a crystal that really has none."], "caution": "Some of these results are doubtful; see the notes after them.", "values": {"refractive_index_at_long_wavelengths": 2.3, "electronic_permittivity": 5.27, "refractive_index_at_589_nm": 2.69, "refractive_index_at_589_nm_by_polarisation": {"across c": 2.83, "along c": 2.4}, "birefringence_at_long_wavelengths": 0.209, "birefringence_at_589_nm": 0.492, "abbe_number": null, "onset_of_direct_absorption_at_1_per_μm_eV": 2.01, "onset_above_band_gap_eV": 0.06, "onset_of_direct_absorption_at_10_per_μm_eV": 2.18, "direct_absorption_at_589_nm_per_μm": 4.7, "efficiency_of_an_ideal_solar_cell_0.5_μm_thick_by_direct_absorption_percent": 21.8}, "structure": {"cell": {"a": 3.928, "c": 22.156}, "sites": [["U", "3a", 0, 0, 0], ["O", "3a", 0, 0, 0.3338], ["I", "3a", 0, 0, 0.772], ["Cl", "3a", 0, 0, 0.5832]], "relaxed_in": "r²SCAN+rVV10", "starting_structure": "a calculated one from the Alexandria database"}, "ground_state": {"method": "r²SCAN+rVV10", "program": "dft", "energy_above_hull_meV_per_atom": 35, "magnetic_order": "ferromagnetic", "kind_of_order_is_decided_in_this_method": false}, "notes_on_the_results": {"notes": ["Spin–orbit coupling takes much of r²SCAN+rVV10's gap, so this spectrum, which lacks it, may be far from the real one.", "Every transition is moved up by 1.44 eV, which makes the least direct gap 2.01 eV, as in HSE06. The band gap in HSE06 is 1.95 eV, and without phonons nothing is absorbed between the two. The calculated cell, of 8 atoms, is nearly 2 copies of a smaller one, whose bands it folds together, so the least direct gap here may be an indirect gap of that smaller cell.", "The transition across r²SCAN+rVV10's least direct gap is weak: its Kane energy 2|p|²/m is 0.03 eV, as a mean over polarisations (0.05 across c and 0.00 along c). No transition at that point up to 3.0 eV higher has a mean Kane energy of 1 eV.", "Some polarisation reaches 1 per μm at 2.01 eV, and at 2.13 eV all of them do, a spread of 0.12 eV. By axis, it is first reached at 2.01 eV across c and 2.11 eV along c.", "Up to 9 eV, the mean ε₂, smoothed by 0.1 eV, has peaks of 2.7 at 2.4 eV and 3.6 at 6.1 eV.", "Light of 589 nm lies above the direct gap, so the index there is the real part of a complex one, which we haven't tested and which can change fast with the wavelength. The mean index doesn't rise from 656 nm to 486, where it is 2.57 and 2.15, so it has no Abbe number.", "Sunlight (AM1.5G) offers 15.7 mA/cm² above the band gap of 1.95 eV, of which a film 500 nm thick on a mirror, with no reflection at its front, absorbs 14.3 by direct transitions. With only the radiative loss of a perfect absorber with that gap, a film's efficiency would be 21.8%. That is as uncertain as the absorption near the edge.", "The shift exceeds the gap that it corrects, so the strength of the absorption near the edge is uncertain. Where that absorption is strong, the index is uncertain too, even at long wavelengths. In a magnet one shift for all transitions is crude, and those within an ion's own shell, which colour many such crystals, are missing. Its magnetic order, with its orbitals, has less symmetry than the given structure, and so adds to any difference between polarisations. Domains, or warmth, would average that part out. Local fields would lower the index and the absorption most for light polarised perpendicular to its layers. In our tests on four layered semiconductors, that index less the one within the layers was 0.2 to 0.6 too high, so a large birefringence may be half the real one, and a small one many times too small or of the wrong sign. With uranium, spin–orbit coupling could lower the edge by anything from almost nothing to about 1.2 eV, and no value from this spectrum is corrected for that. If p, d or f levels of uranium and I form a band edge, spin–orbit coupling mixes them, which can brighten a weak or forbidden transition, though not one that parity forbids, and can shrink the spread between polarisations. r²SCAN+rVV10 misplaces the f levels of uranium, so the transitions from or to them are unreliable.", "The order of its spins splits polarisations that the given structure makes alike, so the spread of the onsets is unsure, and the birefringence may owe something to that order.", "The remaining notes are on the crystal's structure and ground state.", "The magnetic order is undecided, since an order that lay near or below parallel spins in rougher runs has no final run on this structure.", "A distortion to a lower symmetry strains the crystal by up to 1.2% and shifts atoms by up to 0.08 Å, which is averaged out in the structure that is given."]}, "run_times": {"this_property": ["HSE06 single point with band energies, 2 runs (8 atoms, 48 k-points, bands at 7 k-points, spin-polarised): 6.2 to 8.5 min each on 16 vCPUs (Intel Xeon).", "PBEsol+U single point, 2 runs (8 atoms, 12 k-points, spin-polarised): 16 to 92 s each on 4 vCPUs (Intel Xeon).", "PBEsol+U search for the lowest filling of the orbitals (8 atoms, 12 k-points, spin-polarised, light settings): 2.5 min on 4 vCPUs (Intel Xeon).", "r²SCAN+rVV10 single point with independent-particle optics, 2 runs (8 atoms, 200 k-points, spin-polarised): 5.1 min (1 k-point for the optics, 37 empty bands) and 9.9 min (61 empty bands, k·p interpolation between the k-points) on 16 vCPUs (Intel Xeon).", "Together these used 8.2 vCPU-hours."]}}